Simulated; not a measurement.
{"formula": "Ba5CrN5", "space_group": "C2/m", "property": "band gap", "method": {"name": "HSE06, without phonons or spin–orbit coupling, but for the values that name the coupling", "program": "dft", "known_error": "In our tests on eight compounds of Cr, Fe, Co or Ni without moments, HSE06's gap was always wider than the measured one, by 0.5 to 2.3 eV, about as much as it lay above plain r²SCAN's."}, "notes": ["HSE06's band edges were sought on its k-mesh, at points where the ground state's bands lie at or near their edges, and where its own levels pointed to a narrower gap. So a place that symmetry doesn't fix is usually taken from those bands, and is only rough.", "Coordinates of k are in the reciprocal axes of the conventional cell."], "values": {"band_gap_eV": 0.46, "gap_type": "indirect", "valence_top_at": "zone-boundary point k = (0.5, 0.5, −0.5)", "conduction_bottom_at": "near k = (0, 0.76, 0)", "least_direct_gap_eV": 0.61, "least_direct_gap_at": "near k = (0.04, 0.82, −0.04)", "band_gap_with_spin_orbit_eV": 0.46}, "structure": {"cell": {"a": 10.525, "b": 11.675, "c": 9.371, "beta": 111.11}, "sites": [["Ba", "4i", 0.0758, 0, 0.2017], ["Ba", "4i", 0.3364, 0, 0.0064], ["Ba", "4i", 0.3873, 0, 0.6157], ["Ba", "8j", 0.1704, 0.2648, 0.7563], ["Cr", "4g", 0, 0.2425, 0], ["N", "4i", 0.3496, 0, 0.311], ["N", "8j", 0.0588, 0.3282, 0.1621], ["N", "8j", 0.1299, 0.1535, 0.9922]], "relaxed_in": "r²SCAN+rVV10", "starting_structure": "a calculated one from the Materials Project"}, "ground_state": {"method": "r²SCAN+rVV10", "program": "dft", "energy_above_hull_meV_per_atom": 0, "band_gap_eV": 0.21, "magnetic_order": "none"}, "notes_on_the_results": {"notes": ["Spin–orbit coupling doesn't change the gap in r²SCAN on this structure, and so is taken not to change HSE06's."]}, "run_times": {"this_property": ["HSE06 single point with band energies, 4 runs (22 atoms, 45 k-points): from 4.2 min (bands at 3 k-points) to 7.3 min (bands at 17 k-points) on 32 vCPUs, summing to 23 min.", "HSE06 single point (22 atoms, 45 k-points): 3.0 min on 32 vCPUs (AMD EPYC).", "r²SCAN single point, 2 runs (22 atoms): 20 s (18 k-points) and 46 s (96 k-points) on 4 vCPUs (Intel Xeon 6975P-C).", "r²SCAN single point with band energies, 2 runs (22 atoms, 45 k-points): 14 s (bands at 45 k-points) and 25 s (bands at 107 k-points) on 16 vCPUs (AMD EPYC).", "r²SCAN single point with band energies (22 atoms, 45 k-points, bands at 46 k-points): 62 s on 4 vCPUs (Intel Xeon 6975P-C).", "r²SCAN+SOC single point with band energies (22 atoms, 32 k-points, with a search for the band edges): 25 min on 16 vCPUs (AMD EPYC).", "Together these used 21 vCPU-hours.", "Of these, the runs added for a study of the band edges with spin–orbit coupling used 7.0 vCPU-hours."]}}